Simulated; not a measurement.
{"material": "amorphous In₂O₃", "defect": "interstitial F", "method": "These results are calculated by density functional theory, in the hybrid HSE06 unless a key names another functional. The film is modelled by 6 periodic cells, with no surface, which were chosen from 8 for a low energy and a wide gap. First the learned potential PET-MAD-S 1.6 quenched them from the melt at about 60 K/ps, with springs to keep hot anions from pairing. r²SCAN then aged each by keeping whichever of over 100 local disturbances lowered it, and r²SCAN+rVV10 relaxed it to zero stress. Plain r²SCAN then relaxed its atoms once more. Each site is a random hollow of a cell. The film only relaxes about the defect, and isn't melted or annealed with it, so an impurity that was there during growth may be bonded otherwise. The search can move the defect by a bond or more, and to another place at each charge. Our plane-wave PAW DFT code relaxed each charge at fixed volume and spin, first in r²SCAN (500 eV) from distorted starts and from the neighbouring charges' structures, and then in HSE06 (450 eV) from the best of those, at the k-point (¼, ¼, ¼), with Γ too for the band edges. Spin–orbit coupling and zero-point motion are left out. Charged cells have Kumagai and Oba's correction, and vertical levels that of Gake et al., both in our own code, with the film's dielectric constants from perturbation theory in r²SCAN, at Γ in one to three of its cells.", "known_error": "In our tests, mostly on vacancies, H and main-group guests in oxides and nitrides, a site's thermodynamic level in HSE06 moved by 0.05 eV in VASP at the same structures (root mean square), by 0.2 in a cell four times as large, and by 0.2 with 60% more starts, which moved a mean of six sites by 0.1. Most hardly moved, and a few by 1 eV or more. Those starts moved HSE06's vertical levels by 0.4 eV, and formation energies in both HSE06 and r²SCAN by 0.2, apart from two sites in Si₃N₄. Where we compared them, HSE06's gaps of such cells lay from about 1.5 eV under measured ones (SiO₂ and AlN) to about 1 over (Nb₂O₅), so whether a level near an edge is in a real film's gap isn't settled.", "check_against_measurements": "In HSE06, eleven vertical levels in amorphous oxides were 0.9 eV from measured absorption, photoemission and detrapping energies (root mean square), which misses our bar of 0.6, though an absorption also has the attraction that these leave out. The error in a change was 1.2 eV, against 2.1 for predicting none. HSE06's thermodynamic levels in two silicate glasses failed against redox potentials in melts: under 80% of pairs were in order, and changes were worse than predicting none. A melt compensates each charge and these cells don't, and the errors follow the defect's charge, by about 1 eV for each unit.", "definitions": "A level is the Fermi level at which two relaxed charges are equal in energy, whatever barrier lies between them. A vertical level keeps the atoms of its first charge, and has no attraction between electron and hole. Each method's edges are its own highest filled and lowest empty levels of the same cell with nothing added. They can be tail states, and they and the film's own traps can lie on the miscoordinated atoms that a fast quench leaves. U is the level at which a charge gains an electron less that at which it loses one. It is given only at sites where every carrier is on or beside the defect, so its mean needn't be the difference of the mean levels. A carrier counts as spread if under about half of it lies in a sphere of 15 atoms' volume. So small a cell can't hold a shallow, hydrogen-like state. A state with no unpaired electron is spin-restricted. Each method has its own state of each charge, which is the lowest that it found, except that one with a spread carrier has to be 0.7 eV lower to count, and one with a carrier trapped elsewhere 0.5 eV. Charges that weren't tried can be lower, as the film itself can trap further carriers. A bond is any contact within 0.45 Å of the covalent radii's sum that no third atom bridges at over 80°. Formation energies have the Fermi level at the method's own valence edge, and exchange atoms with F₂ molecules. They leave out what the glass itself gained, where undoing the defect shows a gain. An atom's spin or share is that in its Voronoi cell.", "charges_tried": ["0", "−1"], "site": "1 of 6", "place_angstrom": [0.88, 5.72, 8.14], "the_host_cells_atoms_by_number_of_bonds_in_r2scan": {"In": {"5": 13, "6": 28, "7": 1}, "O": {"3": 12, "4": 51}}, "structure_before_relaxing_made_from_the_r2scan_host": {"lattice_angstrom": [[11.032, 0.12, -0.12], [0.121, 11.403, -0.137], [-0.122, -0.139, 10.785]], "positions_angstrom": {"In1": [1.84, 6.7, 9.29], "In2": [9.65, 4.87, 6.31], "In3": [7.88, 2.33, 7.94], "In4": [6.54, 10.0, 7.52], "In5": [6.27, 4.1, 5.9], "In6": [9.14, 10.82, 5.7], "In7": [10.49, 5.0, 2.98], "In8": [1.48, 9.78, 8.03], "In9": [4.71, 3.44, 9.56], "In10": [9.07, 2.32, 4.21], "In11": [7.63, 8.54, 10.56], "In12": [1.3, 7.07, 5.53], "In13": [3.9, 9.38, 10.35], "In14": [7.4, 5.58, 8.67], "In15": [5.98, 8.79, 2.44], "In16": [9.4, 11.39, 9.0], "In17": [10.43, 6.89, 0.0], "In18": [6.09, 0.4, -0.04], "In19": [8.51, 10.86, 2.52], "In20": [4.2, 5.75, 4.13], "In21": [5.63, 0.68, 4.68], "In22": [3.38, 11.33, 2.55], "In23": [8.11, 2.72, 0.98], "In24": [0.84, 10.87, 4.02], "In25": [10.73, 3.53, 9.24], "In26": [0.56, 1.65, 6.93], "In27": [2.47, 4.25, 6.71], "In28": [9.64, 7.98, 3.02], "In29": [0.61, 9.61, 0.47], "In30": [5.18, 3.11, 2.17], "In31": [4.46, 6.92, 7.6], "In32": [0.08, 1.75, 1.26], "In33": [7.37, 5.61, 2.56], "In34": [3.83, 9.44, 5.34], "In35": [2.07, 2.82, 3.87], "In36": [2.38, 7.63, 2.38], "In37": [2.73, 0.99, 10.05], "In38": [7.23, 7.51, 5.22], "In39": [3.84, 1.33, 7.13], "In40": [9.63, 8.28, 7.76], "In41": [2.28, 4.39, 0.65], "In42": [5.04, 6.34, 0.45], "O43": [11.32, 8.32, 9.04], "O44": [1.25, 2.34, 10.48], "O45": [8.19, 3.18, 5.94], "O46": [7.68, 1.35, 9.94], "O47": [2.03, 0.44, 7.96], "O48": [2.35, 4.81, 4.66], "O49": [10.49, 6.82, 6.45], "O50": [4.59, 5.3, 6.25], "O51": [3.22, 8.25, 8.75], "O52": [1.77, 9.74, 2.3], "O53": [2.76, 11.08, 4.61], "O54": [3.21, 3.07, 8.21], "O55": [5.43, 2.2, 6.05], "O56": [7.74, 0.29, 7.35], "O57": [4.25, 8.27, 1.21], "O58": [9.4, 1.28, 2.34], "O59": [3.17, 7.62, 4.33], "O60": [4.07, -0.02, 0.77], "O61": [2.27, 2.23, 5.83], "O62": [5.77, 9.8, 9.49], "O63": [5.76, 6.7, 9.25], "O64": [0.51, 6.91, 3.53], "O65": [2.31, 6.27, 7.27], "O66": [6.32, 3.76, 8.32], "O67": [4.71, 1.2, 9.24], "O68": [3.56, 5.47, -0.8], "O69": [9.75, 8.83, 0.98], "O70": [7.11, 10.25, 1.09], "O71": [8.75, 7.01, 9.4], "O72": [9.45, 6.16, 1.63], "O73": [8.15, 9.0, 6.35], "O74": [1.39, 7.55, 0.58], "O75": [6.29, 4.51, 0.84], "O76": [9.89, 3.36, 0.29], "O77": [3.86, 2.96, 0.55], "O78": [7.71, 0.51, 4.41], "O79": [5.44, 8.33, 6.4], "O80": [8.49, 3.82, 2.78], "O81": [10.48, 10.32, 7.35], "O82": [6.51, 1.6, 1.68], "O83": [0.45, 3.77, 7.38], "O84": [7.8, 9.0, 3.48], "O85": [1.85, 9.01, 6.16], "O86": [5.81, 4.33, 3.77], "O87": [10.61, 3.81, 4.65], "O88": [10.48, 0.92, 5.24], "O89": [7.49, 5.86, 6.55], "O90": [0.61, 5.17, 10.15], "O91": [10.02, 1.73, 8.23], "O92": [4.06, 1.83, 3.42], "O93": [5.01, 10.98, 6.34], "O94": [8.71, 6.36, 4.12], "O95": [8.34, 9.6, 8.96], "O96": [6.86, 7.3, 1.11], "O97": [2.03, 10.34, 10.03], "O98": [5.9, 6.99, 3.65], "O99": [10.11, 9.96, 3.85], "O100": [1.35, 1.07, 2.79], "O101": [1.04, 3.75, 2.24], "O102": [5.05, 10.3, 3.54], "O103": [3.52, 5.69, 2.01], "O104": [8.98, 4.29, 8.34], "O105": [10.66, 11.5, -0.05], "F106": [0.88, 5.72, 8.14]}}, "gap_in_hse06_ev": 2.2, "gap_in_r2scan_ev": 1.18, "levels": [{"charges": "0/−1", "above_valence_edge_in_hse06_ev": 1.21, "below_conduction_edge_in_hse06_ev": 0.98, "above_valence_edge_in_r2scan_ev": 0.51, "notes_on_hse06": ["Here the spin changes on the atoms beside the F, and hardly on the F itself."]}], "vertical_levels": [{"from_charge": "0", "to_charge": "−1", "above_valence_edge_in_hse06_ev": 2.87, "below_conduction_edge_in_hse06_ev": -0.68, "notes_on_hse06": ["Here it lies within the conduction band."]}], "states_in_hse06": [{"charge": "0", "unpaired_electrons": 1, "carriers": "on or beside the defect", "lowest_of_the_charges_tried_at_fermi_levels": "below 1.21 eV", "formation_energy_in_hse06_ev": -0.22, "formation_energy_in_r2scan_ev": -0.63, "bonds_of_the_added_F": "In at 2.26, In at 2.31 Å", "atoms_with_most_spin": [{"atom": "O49", "spin": 0.84, "from_the_added_atom_angstrom": 2.1, "bonds": "In at 2.18, In at 2.31, In at 2.47 Å"}, {"atom": "F106", "spin": 0.12}], "unpaired_electrons_tried_in_either_method": [1], "starts": {"HSE06": 1, "r²SCAN": 13}, "largest_force_ev_per_angstrom": 0.037, "relaxed_positions_of_atoms_that_moved_over_0.15_angstrom": {"In12": [1.45, 7.07, 5.42], "O49": [10.42, 6.94, 5.95], "O85": [1.97, 8.94, 6.22], "F106": [-0.45, 6.14, 8.07]}}, {"charge": "−1", "unpaired_electrons": 0, "lowest_of_the_charges_tried_at_fermi_levels": "above 1.21 eV", "formation_energy_in_hse06_ev": 0.99, "formation_energy_in_r2scan_ev": -0.11, "correction_included_in_hse06_ev": 0.05, "bonds_of_the_added_F": "In at 2.23, In at 2.43 Å", "unpaired_electrons_tried_in_either_method": [0], "starts": {"HSE06": 1, "r²SCAN": 9}, "largest_force_ev_per_angstrom": 0.025, "relaxed_positions_of_atoms_that_moved_over_0.15_angstrom": {"In2": [9.7, 4.98, 6.42], "In35": [2.19, 2.73, 3.84], "O43": [11.32, 8.52, 9.06], "O48": [2.48, 4.68, 4.6], "O49": [10.35, 7.06, 6.1], "O87": [10.5, 3.94, 4.73], "O90": [0.69, 5.04, 10.41], "F106": [-0.28, 6.05, 8.48]}}]}